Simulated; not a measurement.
{"step": "SiH2Cl2* → SiHCl2* + H*", "covered_by": "Me-amd*, 5 in the cell, or 3.2 a nm²", "abbreviations": {"Me-amd": "N,N'-dimethylacetamidinate, C4H9N2"}, "face": "CoSi(100)", "about": "Part of a network of reactions for the thermal atomic layer deposition of CoSi on itself. The slab was cut from the crystal at rev-vdW-DF2's lattice (a = 4.419 Å), and is 7.5 Å thick, with its lowest 50% of atoms held and Co and Si outermost. In rev-vdW-DF2 it had the lowest surface energy, by only 1 to 3%, of 29 endings of 6 low-index faces that aren't polar, each in its smallest cell, at chemical potentials midway between those of the film's equilibria with its two neighbouring solids. In rev-vdW-DF2's tests of this slab with Cl, CO and an adatom, a finer k-mesh than the energies' moved an energy of adsorption by up to 0.008 eV (0.5%), a wider cell (where the site was the same) by 0.005 eV (0.3%), and more held layers by 0.01 eV (0.7%), where the percentages are of those energies' mean size. The clean slab has no moment in rev-vdW-DF2, but r²SCAN+rVV10 has a magnetic state that is 20 meV an atom lower, which isn't used.", "method": "Plane-wave PAW DFT in our DFT code. rev-vdW-DF2 made the structures and vibrations, from starts that learned potentials proposed, and r²SCAN+rVV10, optB88-vdW and RPBE are single points on those structures. optB88-vdW is close kin to rev-vdW-DF2, so their agreement shows little. RPBE has no dispersion, so it binds large fragments too weakly, to the slab and to each other. A star marks what is adsorbed. Energies are electronic, with no zero-point energy unless they say so. PET-MAD ran with D3 dispersion. The slab is Co64Si64, with its lowest 64 atoms held, in a cell of 1.56 nm² by 25 Å, with a dipole correction. Its k-mesh is 2×2 shifted for structures and 2×2 shifted for energies, which are extrapolated from a Gaussian smearing of 0.2 eV. Each energy had a search for lower electronic states. rev-vdW-DF2's also tested for a magnet, and the other methods have spin only where it found one. In a bond or a structure the slab's atoms are marked (s) and the layer's (l), and z is from the slab's highest atom under the layer alone. Atoms count as bonded within 1.22 times the sum of their covalent radii plus 0.1 Å, and hollows of different stacking aren't told apart. Wavenumbers are with the slab held still, so by the reduced mass the stretch of a bond to one of its atoms is too low, by up to about half where that atom is much the lighter. The layer is held still too, so the stretch of a heavy atom's bond to one of its light atoms can be several times too low. The layer's copies are spectators, and whatever the equation names is added to them. Every structure has that same count, which stay whole on the slab but are arranged anew, and its energy is taken against the layer alone, as its own search arranged it, which needn't be the lowest way. What is added can squeeze the spectators into the rest of a small cell, which can cost more than on a wide face at this coverage. Only a metal atom that is added, bare or in a complex, may bond to spectators, and not if one of its ligands is their like. Any other bond to one counts as another species, and so as another step. Whether such a layer would form, or last at a process's temperature, isn't tested here. Each reactant and product is at its lowest found, in a cell of its own with the whole layer. But SiH2Cl2* was sought by landing the free molecule, so a lower form may lie behind a barrier. A path may pass through such a form, and the values still count from the given one.", "the_layer_alone_in_rev-vdW-DF2": {"copies_by_their_bonds": {"N to 1 Co; N to 1 Si": 5}}, "search": "The learned potential PET-MAD began 18 scans and 40 guesses with the bonds half made, tried tops in 64 further arrangements of the spectators, and refined the lowest. DFT tried 1 of its lowest paths, and a lower one may exist. Moves between sites, of the spectators too, are taken to be faster than the step.", "known_errors": ["Against 15 barriers of small molecules on Ru, Rh, Ir and NiAl, derived from measurements (three are those of functionals that match molecular beams, one of them RPBE), the mean absolute error was 0.41 eV (46% of the mean size) in rev-vdW-DF2, 0.50 (55%) in r²SCAN+rVV10, 0.35 (39%) in optB88-vdW and 0.16 (18%) in RPBE. On average rev-vdW-DF2 put the 7 from the gas 0.56 eV (77%) too low, the 5 splittings on the surface 0.29 eV (31%) too low and the 3 recombinations 0.28 eV (22%) too high. In rev-vdW-DF2, 29 differences between them of over 0.2 eV (0.87 on average) were 58% off, and 86% had the right sign. So rev-vdW-DF2 missed our pass mark (0.2 eV and 25%, with differences under 50% off and 85% right in sign). RPBE met it. Trends between faces are barely tested. No measured case had a halogen, a precursor or a large ligand, or was on Mo or a silicide.", "That check is of clean faces. Among spectators only two values were checked, water's binding among O on Ru and CO's barrier to burning among O on Rh (with 0.44 of a layer, against the measured 0.5), and the mean absolute error was 0.18 eV (20% of the mean size) in rev-vdW-DF2, 0.33 (37%) in r²SCAN+rVV10, 0.18 (21%) in optB88-vdW and 0.27 (30%) in RPBE. These are too few for a pass.", "A lower arrangement may exist. A fragment that is no step's reactant has seldom had such a start.", "Of 161 random states and tops on covered faces, a search twice as long from another seed found one lower by over 0.1 eV for 29 (18%), by 1.12 eV at most, and only a higher one for 25. It found one for 1 of the 2 that had none.", "In 14 random cases with no spin in the narrower cells, VASP's r²SCAN+rVV10 gave the saddles' heights over their two ends within 0.008 eV of this program's on average (1.0% of their mean size), and 0.04 eV at worst."], "outcome": "On the lowest proposed path DFT couldn't converge this step's saddle, so the barrier is only an estimate, which may be too high or too low. The top is no stationary point: DFT relaxed it with its reacting coordinates held where PET-MAD's path was highest, and with springs on any other bond within the adsorbate that was about to part. Its distances from the slab were held too, as a first relaxation slid away from that point or was otherwise unsound. ", "top_above_the_reactants_eV": {"clean": {"rev-vdW-DF2": 0.3, "r²SCAN+rVV10": 0.34, "optB88-vdW": 0.33, "RPBE": 0.32}}, "top_above_the_free_molecule_eV": {"clean": {"rev-vdW-DF2": -1.36, "r²SCAN+rVV10": -1.54, "optB88-vdW": -1.28, "RPBE": -0.4}}, "top_above_the_products_eV": {"clean": {"rev-vdW-DF2": 0.38, "r²SCAN+rVV10": 0.49, "optB88-vdW": 0.26, "RPBE": 0.3}}, "reaction_energy_eV": {"covered": {"rev-vdW-DF2": -0.47, "r²SCAN+rVV10": -0.73, "optB88-vdW": -0.41, "RPBE": 0.67, "range": "1.40 eV, 246% of their mean size (0.32 eV without RPBE)", "signs": "differ, but only by RPBE's"}, "clean": {"rev-vdW-DF2": -0.08, "r²SCAN+rVV10": -0.15, "optB88-vdW": 0.06, "RPBE": 0.02}}, "in_rev-vdW-DF2": {"apart": {"SiH2Cl2*": "it lies clear of the slab", "SiHCl2*": "Si to 1 Co and 1 Si", "H*": "H to 1 Co"}, "at_the_top": {"bonds_to_the_slab_Å": {"Si2–Co(s)": [2.19], "Si2–Si(s)": [2.7], "H4–Co(s)": [1.57], "H4–Si(s)": [1.85], "Cl5–Co(s)": [2.42]}, "own_bonds_Å": {"Cl1–Si2": 2.16, "Si2–H3": 1.51, "Si2–Cl5": 2.24}, "bader_charge_e": -0.64, "bader_charges_e": {"Cl1": -0.76, "Si2": 1.75, "H3": -0.64, "H4": -0.3, "Cl5": -0.69}, "work_function_eV": {"the_layer_alone": 2.56, "with_it": 2.97}, "wavenumbers_cm-1": "68 89 104 133 179 199 266 351 406 437 678 741 775 1641 2003", "to_the_nearest_spectators_Å": ["Cl5–H(l) 2.63", "H4–C(l) 3.01", "Cl1–C(l) 3.21"]}}, "notes": ["SiH2Cl2* is bound differently on the clean face (Si to 1 Co; H to 1 Co; Cl to 1 Co), so the two faces' values are of unlike states.", "Some of the clean face's values are from a cell of another width.", "Where a top lies below the reactants or the products, the barrier is only the rise to the higher of those.", "In RPBE the reactant lies above the free molecule at this structure, so barriers and rates from that state mean little there."], "doubts": ["The barrier to getting through the layer from the gas has no estimate here, and may be what limits this step.", "Some of these results are doubtful; see the notes after them."], "notes_on_the_results": {"doubts": ["On PET-MAD 6 of 56 starts of SiH2Cl2* broke up, so it may split where it reaches the slab, as most of those starts put it in a ready hole in the layer. Its state is only the lowest that stayed whole.", "In rev-vdW-DF2 1 of 3 starts of SiH2Cl2* on the clean face didn't stay as they were. The lowest of those became SiHCl2* + H*, 0.18 eV above the given state, which may be short-lived.", "On PET-MAD 21 of 112 starts of SiH2Cl2* on the clean face broke up, so it may split as it lands. Its state is only the lowest that stayed whole."]}, "run_times": ["a search for a fragment's layers with the learned potential PET-MAD (248 atoms): 10,028 s on 16 vCPUs (AMD EPYC).", "anneals by molecular dynamics, and relaxations with a learned potential, and not DFT (203 atoms): 44 s on one shared H100.", "relaxations with a learned potential, and not DFT (203 atoms): 2 s on one shared H100.", "rev-vdW-DF2 relaxation of a slab in our DFT code, 4 runs (203 atoms): 464 to 829 s each on 16 vCPUs (AMD EPYC).", "rev-vdW-DF2 single point on a slab in our DFT code, with a search for lower electronic states, 4 runs (203 to 208 atoms): 195 to 2,764 s each on 16 vCPUs (AMD EPYC, Intel Xeon).", "a search for a fragment's poses with the learned potential PET-MAD (133 atoms): 1,184 s on 16 vCPUs (AMD EPYC).", "a search for a step's saddles with the learned potential PET-MAD, 2 runs (133 to 208 atoms): 1,628 to 3,692 s each on 16 vCPUs (AMD EPYC).", "a search for a fragment's poses among spectators with the learned potential PET-MAD (208 atoms): 4,077 s on 16 vCPUs (Intel Xeon).", "rev-vdW-DF2 search for a saddle and its ends in our DFT code, with the learned potential PET-MAD choosing the steps, 2 runs (208 atoms): 2,038 to 3,487 s each on 16 vCPUs (AMD EPYC, Intel Xeon).", "r²SCAN+rVV10 single point on a slab in our DFT code, with a search for lower electronic states, 2 runs (203 to 208 atoms): 494 to 544 s each on 16 vCPUs (Intel Xeon).", "optB88-vdW single point on a slab in our DFT code, with a search for lower electronic states, 2 runs (203 to 208 atoms): 55 to 67 s each on 16 vCPUs (AMD EPYC).", "RPBE single point on a slab in our DFT code, with a search for lower electronic states, 2 runs (203 to 208 atoms): 40 to 77 s each on 16 vCPUs (AMD EPYC, Intel Xeon).", "rev-vdW-DF2 relaxation of a held top in our DFT code, with the learned potential PET-MAD choosing the steps (208 atoms): 182 s on 16 vCPUs (AMD EPYC).", "rev-vdW-DF2 force constants of an adsorbate by finite differences in our DFT code (208 atoms): 915 s on 16 vCPUs (AMD EPYC)."]}